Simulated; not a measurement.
{"property": "migration barrier of a dopant or an impurity", "host": "Ag", "host_structure": "fcc", "guest": "Zr", "defect": "Zr on a site of Ag, paired with a vacancy of Ag", "definition": "The highest point of the lowest path that was found on which the guest can travel without end in at least one direction, counted from the defect's lowest form (a form is a relaxed local minimum). As for diffusion in equilibrium, the path needn't pass through that form, though a guest that starts there has to get out of it first. Only paths on which the vacancy stays within 4.2 Å of the guest's site count, so the path has any way that the vacancy needs round the guest as well as their exchange. It leaves out the energy to form the vacancy.", "method": "Plane-wave PAW DFT in our DFT code, on the host's r²SCAN lattice, with the supercell fixed and all atoms free. Forms were relaxed from many starts and joined by climbing-image elastic bands, in r²SCAN at 420 eV, in 108 sites with 2×2×2 k-points. In all it took 7 relaxations and 7 bands in r²SCAN. r²SCAN's barrier is from single points on the deciding structures, at 520 eV with 4×4×4 k-points. It has no spin polarisation. There is no zero-point, thermal, spin–orbit or added dispersion term.", "known_errors": "r²SCAN missed 10 measured activation energies of solutes in Cu and Al by 0.23 eV on average (at worst 0.56 too low). No other host was checked. The search can miss a lower form or path. A second one, with other random starts and twice the effort, moved 3 of 97 barriers by over 0.1 eV. VASP, on the same structures, came within 0.02 eV of 18 r²SCAN barriers of closed-shell defects in hosts with a gap, on average, and 0.11 at worst.", "migration_barrier_eV": {"r2SCAN": 0.65}, "r2SCAN_barrier_is_for_travel": "in all three dimensions", "highest_hop_in_which_the_guest_moves": {"top_over_the_lowest_form_eV": {"r2SCAN": 0.65}, "top_over_its_own_lower_end_in_r2SCAN_as_relaxed_eV": 0.67}, "diffusion_by_thermal_vacancies": {"about": "The activation energy is the formation energy, less the binding (positive if they attract), plus the migration barrier, all in r²SCAN.", "r2SCAN_vacancy_formation_eV": 0.86, "r2SCAN_binding_of_the_lowest_pair_eV": -0.01, "r2SCAN_activation_energy_eV": 1.51}, "directions": {"about": "These are r²SCAN's as relaxed, and those by extent count from form A. Directions and planes are in the conventional cell, and stand for their equivalents, which together may span more dimensions than one path does. All but the lowest had a lighter search, and so are upper bounds.", "r2SCAN_barriers_by_extent_of_travel_eV": {"in all three dimensions": 0.74}}, "path": {"about": "Structures and energies here are r²SCAN's as relaxed, before the final single points, and energies count from form A. A letter stands for all of a form's copies by symmetry, and a hop may be taken either way. Up to five of the lowest forms are listed, with those on the path. Other atoms than those named may lie well off their sites.", "forms": {"A": {"r2SCAN_energy_eV": 0.0, "is": "Zr on a site of Ag, with a site of Ag empty 4.1 Å from its own. Nearest to the guest are 12 Ag at 2.92 to 2.93 Å."}, "B": {"r2SCAN_energy_eV": 0.07, "is": "Zr on a site of Ag, with a site of Ag empty 2.9 Å from its own. Nearest to the guest are 11 Ag at 2.88 to 3.01 Å."}}, "hops": [{"hop": 1, "between": ["B", "A"], "largest_moves": "Ag by 2.8 Å", "r2SCAN_energies_along_it_eV": [0.07, 0.17, 0.37, 0.54, 0.52, 0.35, 0.11, 0.0]}, {"hop": 2, "between": ["B", "B"], "largest_moves": "Zr by 2.6 Å", "r2SCAN_energies_along_it_eV": [0.07, 0.17, 0.45, 0.74, 0.71, 0.45, 0.14, 0.07], "is_the_highest": true}], "a_sequence_of_hops_that_repeats": [1, 2, 1], "at_the_highest_saddle": "Nearest to the guest are 4 Ag at 2.75 Å and 4 Ag at 3.12 Å."}, "r2SCAN_as_relaxed_by_sites_in_the_supercell_eV": {"108": 0.74}, "structures": {"about": "The cells are the host's r²SCAN ones. The atoms are those within 4.5 Å of the guest, in Å from it, as r²SCAN relaxed them. The saddle needn't lie beside the lowest form.", "space_group": "Fm-3m (225)", "conventional_cell_ang": [[4.104, 0.0, 0.0], [0.0, 4.104, 0.0], [0.0, 0.0, 4.104]], "supercell_ang": [[0.0, -12.311, 0.0], [-12.311, 0.0, 0.0], [0.0, 0.0, -12.311]], "lowest_form": ["Zr 0.00 0.00 0.00", "Ag -0.01 -2.07 2.07", "Ag -0.01 -2.07 -2.07", "Ag -0.01 2.07 2.07", "Ag -0.01 2.07 -2.07", "Ag 2.07 0.00 2.07", "Ag 2.07 0.00 -2.07", "Ag 2.07 -2.07 0.00", "Ag 2.07 2.07 0.00", "Ag -2.10 0.00 2.04", "Ag -2.10 0.00 -2.04", "Ag -2.10 -2.04 0.00", "Ag -2.10 2.04 0.00", "Ag -0.01 -4.10 0.00", "Ag -0.01 0.00 -4.10", "Ag -0.01 0.00 4.10", "Ag -0.01 4.10 0.00", "Ag 4.11 0.00 0.00"], "highest_saddle": ["Zr 0.00 0.00 0.00", "Ag -1.08 -1.08 2.29", "Ag 1.08 1.08 2.29", "Ag -1.08 -1.08 -2.29", "Ag 1.08 1.08 -2.29", "Ag 2.96 0.97 0.00", "Ag 0.97 2.96 0.00", "Ag -0.97 -2.96 0.00", "Ag -2.96 -0.97 0.00", "Ag -1.00 3.00 2.02", "Ag 3.00 -1.00 2.02", "Ag -3.00 1.00 2.02", "Ag 1.00 -3.00 2.02", "Ag -1.00 3.00 -2.02", "Ag 3.00 -1.00 -2.02", "Ag -3.00 1.00 -2.02", "Ag 1.00 -3.00 -2.02", "Ag -3.02 3.02 0.00", "Ag 3.02 -3.02 0.00", "Ag -1.05 1.05 4.18", "Ag 1.05 -1.05 4.18", "Ag -1.05 1.05 -4.18", "Ag 1.05 -1.05 -4.18"]}, "warnings_in_any_run_including_those_set_aside": {"cutoff_below_recommended": "The cutoff of 420 eV is below the recommended 500 eV."}, "run_times": ["a stretch of the search, which is many r²SCAN relaxations and elastic bands, in our DFT code (107 atoms): 3,843 s on 32 vCPUs (AMD EPYC).", "r²SCAN single point, at the higher cutoff and on the finer mesh, in our DFT code, 4 runs (107 atoms): 411 to 827 s each on 16 vCPUs (AMD EPYC, Intel Xeon).", "r²SCAN relaxation and single point of a cell without the pair, in our DFT code, 3 runs (107 to 108 atoms): 519 to 624 s each on 16 vCPUs (AMD EPYC)."]}